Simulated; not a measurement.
{"material": "amorphous SiO₂/largely crystalline HfO₂ with an oxide layer of Gd, at 3.6×10¹⁴ cations/cm²", "family": "thinner and thicker dipole layers between amorphous silica and largely crystalline hafnia", "design": {"dopant": "Gd", "codopant": null, "share": 50, "cations": 4}, "added_cations_1e14_per_cm2": {"Gd": 3.63}, "method": "Learned potentials made this structure. NEP89 quenched the two films, and PET-MAD relaxed them, and then, with every mass set to 25 u, melted the middle of the stack at 5000 K, held it at 3200 K for 4.5 ps, cooled it to 1400 K in 9 ps and then to 100 K, and relaxed it. r²SCAN in VASP at 420 eV (PAW, Γ point, dipole correction) then relaxed it for up to 12 steps, towards 0.12 eV/Å. Atoms tagged 0 stayed where the potentials put them, and those tagged 2 moved as one body. A threshold shift is the vacuum step of a blank, which is the same stack with a layer of HfO₂, less this stack's. The learned potential is poor for open 4f shells, so it melted Y in place of Gd, and only the DFT relaxation tells the two apart. There Gd is trivalent, with its 4f electrons held in the core, so their levels are left out of the gap. Our DFT code has no PAW file of Eu, Gd or Yb with 4f in the core, so VASP calculated these cells. The undoped ones are our DFT code's. The blank's layer has as many cations as this one. What HSE06 adds to the blank is taken from a blank with eight. No cell was tested for whether bonds still join the silica to the hafnia.", "check_against_measurements": "At this dose the method failed its check. With La, Al and Y, mean shifts from the blank were 0.165 V off, where predicting no shift gives 0.166, though the three came out in the measured order. From the stack with no layer, which wasn't the check's zero, they were 0.05 V off. The measured values were interpolated or scaled from other doses, and the other elements and quantities are unchecked at this one. Measured with Gd alone, in other stacks: about −0.35 V from a cap of unknown dose, though +0.11 V without the gate's silicon overlayer (Caraveo-Frescas et al., Applied Physics Letters, 2012).", "limits": "There is no silicon channel, gate metal or fixed charge, and the layer was put at the interface by hand. The potentials have no explicit long-range electrostatics. PET-MAD's energies favour large dipoles more than r²SCAN's do, so it probably exaggerates differences between layers. The slab's free faces can set its gap. The melt's height is fixed by an assumed volume for each oxide, which the added thickness mostly repeats.", "note": "This is one small glass. Its step scatters from glass to glass by 0.6 to 1.2 V, depending on the layer, so only the mean of many is a prediction. A state's shares are of its weight inside VASP's PAW spheres, and another division would give other shares.", "zero_of_the_shifts": "The blank only adds HfO₂ to HfO₂, which should shift nothing, yet its vacuum step lies 0.21 ± 0.05 V from that of the stack with no layer, for an unknown cause. So the zero of these shifts is unsure by about that much, and those from the blank were mostly more negative than the measured ones.", "threshold_shift_of_all_cells_V": {"mean": -0.266, "standard_error": 0.08, "cells": 127, "mean_from_the_stack_with_no_layer": -0.051}, "r2SCAN": {"vacuum_step_hafnia_less_silica_eV": -1.872, "slab_gap_eV": 4.393, "highest_filled_state_shares": {"O": 0.93, "Si": 0.0, "Hf": 0.06, "Gd": 0.01}, "lowest_empty_state_shares": {"O": 0.15, "Si": 0.0, "Hf": 0.85, "Gd": 0.0}, "threshold_shift_V": 0.26, "largest_force_left_eV_per_angstrom": 0.3, "dopants": {"Gd": {"effective_coordination_number": 5.62, "oxygen_bond_angstrom": 2.293, "share_of_its_oxygens_on_Si": 0.39, "share_of_its_oxygens_on_Hf": 0.61}}, "Si_O_Si_bridges": 42, "oxygens_on_one_Si": 12, "O_O_bonds": 0}, "structure_from_the_learned_potentials": {"cell_angstrom": [10.5, 10.5, 28.0], "elements": "O O O O O O Si O O O O Si O Si O O O O O O Si Si O O O Si O O Si Si O O Si O O O Si Si O O O Si O Si O Si O O O O O Si Si Si O O Si Si O Si O Si O Si O O O Si O O O Si O Hf Hf O O Hf O Hf Hf O O Hf O O Hf O O O O O Hf Hf Hf O O O O O O Hf O Hf O O O Hf O Hf O Hf Hf Hf O O Hf O O O O O O Hf O O O O O O O O Hf O O O Hf Hf O O Hf Hf O O O O O Gd Gd O O O Gd Gd", "tags": "0111001010010010101010111001010000101100101101000110011100100100110111011222112211222222211111112221222212221112211111212111122211211221212221111111111111", "positions_angstrom": [[5.513, 0.102, 5.589], [9.46, 0.787, 9.853], [0.49, 5.921, 13.008], [4.493, 4.912, 10.721], [1.048, 9.253, 6.353], [4.401, 6.578, 8.478], [4.358, 3.617, 9.715], [0.268, 1.223, 5.548], [2.24, 9.753, 19.168], [9.171, 1.807, 7.534], [7.974, 6.078, 5.42], [5.946, 3.207, 17.655], [6.774, 4.021, 6.398], [9.333, 6.546, 8.162], [4.596, 4.258, 13.406], [2.059, 8.61, 8.666], [8.03, 8.973, 10.28], [5.366, 3.629, 8.48], [9.197, 6.599, 9.785], [2.837, 3.448, 9.04], [5.262, 7.585, 9.403], [8.251, 4.642, 6.199], [1.491, 6.974, 10.682], [7.96, 7.154, 12.178], [5.263, 1.735, 17.965], [6.03, 10.327, 8.603], [4.247, 4.987, 6.435], [6.114, 0.292, 10.157], [10.263, 1.562, 8.687], [1.473, 8.505, 10.174], [8.074, 7.434, 7.607], [4.642, 2.486, 6.181], [9.298, 1.867, 5.914], [9.106, 3.44, 5.477], [9.106, 10.27, 12.318], [2.879, 0.58, 6.088], [5.448, 1.138, 11.391], [1.554, 5.836, 11.827], [4.71, 0.629, 8.063], [7.489, 8.835, 5.493], [4.056, 0.39, 12.032], [4.408, 0.924, 6.473], [10.492, 9.041, 10.277], [2.425, 0.56, 11.738], [7.22, 0.104, 7.55], [4.464, 5.355, 12.265], [5.75, 8.758, 8.366], [9.016, 5.047, 7.588], [2.831, 7.26, 6.532], [2.017, 1.693, 10.698], [2.248, 9.483, 11.247], [1.318, 0.357, 6.468], [1.547, 7.996, 7.259], [1.635, 3.153, 10.088], [3.044, 6.196, 12.498], [1.575, 4.341, 11.188], [7.268, 7.373, 6.174], [4.265, 6.544, 6.855], [6.459, 1.306, 12.594], [5.257, 3.793, 6.867], [1.049, 0.831, 8.005], [6.786, 7.428, 13.278], [5.643, 7.14, 6.213], [7.098, 10.354, 5.938], [4.767, 2.438, 10.723], [4.427, 8.128, 10.639], [0.276, 7.023, 7.542], [9.246, 9.963, 10.763], [5.46, 6.58, 12.737], [0.248, 2.984, 9.31], [8.124, 0.929, 5.276], [7.965, 7.373, 10.546], [2.469, 1.635, 18.42], [0.509, 1.789, 22.293], [0.51, 7.044, 22.291], [5.762, 2.942, 22.715], [7.747, 8.205, 17.455], [9.599, 8.681, 16.794], [9.264, 8.193, 22.716], [9.261, 9.629, 21.188], [7.242, 0.458, 18.058], [9.581, 3.985, 15.233], [2.255, 8.191, 22.718], [7.509, 7.045, 22.296], [7.509, 0.54, 20.707], [4.009, 0.539, 20.705], [2.26, 4.378, 21.195], [5.76, 8.193, 22.724], [9.26, 5.751, 22.665], [2.396, 9.04, 14.501], [7.516, 2.555, 17.742], [9.545, 9.94, 15.147], [4.013, 5.767, 18.613], [0.406, 5.412, 14.948], [3.931, 0.246, 18.554], [6.91, 10.391, 16.228], [7.513, 3.266, 20.9], [4.01, 5.791, 20.71], [0.513, 5.782, 20.712], [5.814, 9.881, 19.011], [0.511, 3.256, 20.902], [4.009, 7.042, 22.296], [5.757, 0.502, 22.662], [2.259, 9.627, 21.186], [0.415, 7.3, 15.881], [0.51, 8.506, 20.893], [2.262, 5.749, 22.666], [5.761, 4.382, 21.19], [9.219, 10.258, 18.384], [2.479, 8.182, 16.347], [9.308, 4.818, 19.091], [5.759, 9.63, 21.192], [9.264, 4.38, 21.194], [9.11, 3.814, 17.187], [2.213, 4.584, 15.045], [5.723, 3.766, 16.15], [0.995, 0.037, 14.761], [2.416, 7.018, 18.085], [2.258, 2.938, 22.723], [3.923, 9.425, 16.971], [4.01, 3.265, 20.905], [5.663, 6.884, 18.272], [10.398, 2.306, 17.864], [0.673, 6.02, 18.694], [5.672, 4.262, 18.921], [9.259, 0.499, 22.66], [4.011, 8.513, 20.907], [0.509, 0.532, 20.708], [2.204, 4.639, 19.173], [3.654, 4.504, 17.166], [7.509, 5.792, 20.712], [1.535, 0.777, 13.022], [4.235, 4.907, 15.288], [9.26, 2.941, 22.72], [5.758, 5.751, 22.664], [1.609, 1.505, 15.749], [7.51, 1.796, 22.289], [7.762, 6.481, 18.6], [7.509, 8.513, 20.905], [2.258, 0.497, 22.658], [4.009, 1.792, 22.291], [0.71, 0.577, 18.512], [0.97, 9.635, 16.947], [7.114, 7.218, 14.814], [9.744, 7.408, 18.531], [4.062, 6.914, 15.655], [0.44, 4.919, 17.077], [3.976, 8.524, 12.618], [7.64, 0.046, 13.852], [6.582, 6.801, 9.955], [6.136, 8.96, 13.235], [7.833, 5.362, 17.074], [1.883, 3.203, 17.045], [5.879, 8.248, 16.431]]}, "structure_after_r2SCAN": {"cell_angstrom": [10.5, 10.5, 28.0], "elements": "O O O O O O Si O O O O Si O Si O O O O O O Si Si O O O Si O O Si Si O O Si O O O Si Si O O O Si O Si O Si O O O O O Si Si Si O O Si Si O Si O Si O Si O O O Si O O O Si O Hf Hf O O Hf O Hf Hf O O Hf O O Hf O O O O O Hf Hf Hf O O O O O O Hf O Hf O O O Hf O Hf O Hf Hf Hf O O Hf O O O O O O Hf O O O O O O O O Hf O O O Hf Hf O O Hf Hf O O O O O Gd Gd O O O Gd Gd", "tags": "0111001010010010101010111001010000101100101101000110011100100100110111011222112211222222211111112221222212221112211111212111122211211221212221111111111111", "positions_angstrom": [[5.513, 0.102, 5.589], [9.482, 0.759, 9.848], [0.605, 5.787, 13.062], [4.49, 4.913, 10.631], [1.048, 9.253, 6.353], [4.401, 6.578, 8.478], [4.363, 3.579, 9.703], [0.268, 1.223, 5.548], [2.624, 9.309, 18.996], [9.171, 1.807, 7.534], [7.974, 6.078, 5.42], [6.299, 2.796, 17.489], [6.774, 4.021, 6.398], [9.333, 6.546, 8.162], [4.868, 4.146, 13.23], [2.059, 8.61, 8.666], [8.052, 8.955, 10.305], [5.366, 3.629, 8.48], [9.224, 6.583, 9.777], [2.837, 3.448, 9.04], [5.281, 7.576, 9.391], [8.251, 4.642, 6.199], [1.526, 6.938, 10.72], [8.055, 7.074, 12.149], [5.612, 1.34, 17.871], [6.03, 10.327, 8.603], [4.247, 4.987, 6.435], [6.166, 0.306, 10.141], [10.263, 1.562, 8.687], [1.509, 8.462, 10.182], [8.074, 7.434, 7.607], [4.642, 2.486, 6.181], [9.298, 1.867, 5.914], [9.106, 3.44, 5.477], [9.222, 10.229, 12.312], [2.879, 0.58, 6.088], [5.494, 1.115, 11.389], [1.627, 5.778, 11.837], [4.71, 0.629, 8.063], [7.489, 8.835, 5.493], [4.113, 0.349, 11.993], [4.408, 0.924, 6.473], [10.521, 8.991, 10.257], [2.478, 0.5, 11.739], [7.22, 0.104, 7.55], [4.543, 5.297, 12.178], [5.75, 8.758, 8.366], [9.016, 5.047, 7.588], [2.831, 7.26, 6.532], [2.027, 1.666, 10.749], [2.287, 9.44, 11.239], [1.318, 0.357, 6.468], [1.547, 7.996, 7.259], [1.653, 3.113, 10.097], [3.126, 6.093, 12.501], [1.612, 4.29, 11.197], [7.268, 7.373, 6.174], [4.265, 6.544, 6.855], [6.5, 1.173, 12.616], [5.257, 3.793, 6.867], [1.049, 0.831, 8.005], [6.886, 7.158, 13.276], [5.643, 7.14, 6.213], [7.098, 10.354, 5.938], [4.822, 2.438, 10.747], [4.456, 8.142, 10.617], [0.276, 7.023, 7.542], [9.298, 9.928, 10.746], [5.53, 6.546, 12.552], [0.256, 2.965, 9.334], [8.124, 0.929, 5.276], [7.997, 7.35, 10.535], [2.829, 1.218, 18.393], [0.891, 1.309, 22.105], [0.892, 6.564, 22.103], [6.144, 2.462, 22.526], [8.1, 7.662, 17.217], [9.916, 8.231, 16.721], [9.645, 7.714, 22.528], [9.642, 9.149, 20.999], [7.624, 0.094, 18.057], [9.99, 3.504, 15.109], [2.636, 7.712, 22.529], [7.891, 6.565, 22.108], [7.891, 0.06, 20.518], [4.391, 0.06, 20.516], [2.642, 3.898, 21.006], [6.142, 7.713, 22.536], [9.642, 5.271, 22.476], [2.568, 8.7, 14.428], [7.868, 2.145, 17.598], [9.787, 9.494, 15.104], [4.365, 5.386, 18.463], [0.776, 4.968, 14.874], [4.288, -0.157, 18.413], [7.274, 10.044, 16.239], [7.895, 2.786, 20.712], [4.392, 5.311, 20.521], [0.895, 5.303, 20.524], [6.167, 9.434, 18.848], [0.893, 2.777, 20.714], [4.391, 6.562, 22.108], [6.139, 0.022, 22.473], [2.64, 9.147, 20.998], [0.757, 6.838, 15.858], [0.891, 8.027, 20.705], [2.644, 5.27, 22.478], [6.143, 3.902, 21.002], [9.56, 9.778, 18.318], [2.767, 7.792, 16.262], [9.681, 4.352, 18.934], [6.141, 9.15, 21.004], [9.645, 3.9, 21.005], [9.499, 3.351, 17.062], [2.595, 4.186, 14.915], [6.062, 3.299, 15.963], [1.181, -0.351, 14.722], [2.752, 6.608, 17.983], [2.64, 2.459, 22.534], [4.211, 9.067, 16.812], [4.392, 2.785, 20.717], [6.012, 6.47, 18.134], [10.709, 1.88, 17.809], [1.017, 5.605, 18.542], [6.054, 3.855, 18.757], [9.64, 0.019, 22.472], [4.392, 8.033, 20.719], [0.891, 0.053, 20.52], [2.565, 4.212, 18.999], [4.066, 4.135, 17.023], [7.89, 5.312, 20.524], [1.659, 0.62, 13.091], [4.625, 4.579, 15.161], [9.642, 2.461, 22.531], [6.14, 5.271, 22.476], [1.824, 0.96, 15.903], [7.892, 1.316, 22.101], [8.097, 5.998, 18.423], [7.891, 8.034, 20.717], [2.64, 0.017, 22.47], [4.39, 1.312, 22.102], [1.091, 0.155, 18.321], [1.264, 9.155, 16.867], [7.128, 6.579, 14.717], [10.046, 6.942, 18.449], [4.297, 6.546, 15.571], [0.796, 4.473, 16.952], [4.104, 8.46, 12.65], [7.773, -0.053, 13.877], [6.61, 6.796, 9.936], [6.323, 8.724, 13.513], [8.186, 4.86, 16.927], [2.3, 2.802, 16.98], [6.17, 7.92, 16.294]]}, "run_times": ["melt and quench of 2 cells with the learned potential PET-MAD, 64 runs (154 atoms): 1,945 to 4,539 s each on 4 vCPUs (AMD EPYC, Intel Xeon).", "r²SCAN relaxation in VASP, 128 runs (154 atoms): 628 to 22,147 s each on 16 vCPUs (AMD EPYC, Intel Xeon).", "HSE06 single point in VASP, 4 runs (154 atoms): 990 to 1,889 s each on 16 vCPUs (AMD EPYC)."]}